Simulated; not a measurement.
{"material": "amorphous SiO₂/largely crystalline HfO₂ with an oxide layer of 75% Ti and 25% C", "family": "dipole layers between amorphous silica and largely crystalline hafnia", "design": {"dopant": "Ti", "codopant": "C", "share": 25}, "added_cations_1e14_per_cm2": {"C": 1.81, "Ti": 5.44}, "method": "Learned potentials made this structure. NEP89 quenched the two films, and PET-MAD relaxed them, and then, with every mass set to 25 u, melted the middle of the stack at 5000 K, held it at 3200 K for 4.5 ps, cooled it to 1400 K in 9 ps and then to 100 K, and relaxed it. r²SCAN at 500 eV (PAW, Γ point, dipole correction) then relaxed it for up to 12 steps, towards 0.12 eV/Å. Atoms tagged 0 stayed where the potentials put them, and those tagged 2 moved as one body. The undoped stacks' and crystalline oxides' values were calculated beforehand in the DFT code, with the same PAW files. A threshold shift is the vacuum step of a blank, which is the same stack with a layer of HfO₂, less this stack's. In trials with C alone, no chain of bonds joined the silica to the hafnia in 12 of 16 cells. The shift of such a cell is that of two separate faces with the oxide between them, and not of a bonded gate stack. About half of the carbon was free CO₂.", "check_against_measurements": "This method missed its check: for six elements, differences between mean shifts were 0.32 V off, where 0.25 was allowed and predicting no change gives 0.44. That supports a large change's direction, and not its size. The other quantities are unchecked. No measured shift was compared for C. Measured with Ti alone, in other stacks: about +0.25 V for 1 nm of its oxide (Maeng et al., Applied Physics Letters 96, 082905, 2010).", "limits": "There is no silicon channel, gate metal or fixed charge, and the layer was put at the interface by hand. The potentials have no explicit long-range electrostatics. PET-MAD's energies favour large dipoles more than r²SCAN's do, so it probably exaggerates differences between layers. The slab's free faces can set its gap. The melt's height is fixed by an assumed volume for each oxide, which the added thickness mostly repeats.", "note": "This is one small glass. Its step scatters from glass to glass by 0.6 to 1.2 V, depending on the layer, so only the mean of many is a prediction. A state's shares are as the DFT code divides it among the atoms, and another division would give other shares.", "zero_of_the_shifts": "The blank only adds HfO₂ to HfO₂, which should shift nothing, yet its vacuum step lies 0.26 ± 0.05 V from that of the stack with no layer, for an unknown cause. So the zero of these shifts is unsure by about that much, and those from the blank were mostly more negative than the measured ones. This layer's mean shift is negative from the blank and positive from the stack with no layer, so the calculation doesn't show which way it moves a threshold.", "threshold_shift_of_all_cells_V": {"mean": -0.143, "standard_error": 0.059, "cells": 124, "mean_from_the_stack_with_no_layer": 0.131}, "r2SCAN": {"vacuum_step_hafnia_less_silica_eV": -1.477, "slab_gap_eV": 3.517, "highest_filled_state_shares": {"O": 0.94, "Si": 0.02, "Hf": 0.01, "C": 0.0, "Ti": 0.02}, "lowest_empty_state_shares": {"O": 0.21, "Si": 0.0, "Hf": 0.05, "C": 0.0, "Ti": 0.74}, "threshold_shift_V": 0.182, "largest_force_left_eV_per_angstrom": 0.078, "dopants": {"C": {"effective_coordination_number": 2.48, "oxygen_bond_angstrom": 1.219, "share_of_its_oxygens_on_Si": 0.0, "share_of_its_oxygens_on_Hf": 0.6}, "Ti": {"effective_coordination_number": 4.39, "oxygen_bond_angstrom": 1.888, "share_of_its_oxygens_on_Si": 0.26, "share_of_its_oxygens_on_Hf": 0.7}}, "Si_O_Si_bridges": 43, "oxygens_on_one_Si": 10, "O_O_bonds": 0}, "structure_from_the_learned_potentials": {"cell_angstrom": [10.5, 10.5, 29.0], "elements": "O O Si O O O O Si O O O Si O O O Si O Si Si O O O O O O O Si O Si Si O O O Si O O Si O Si O Si O O O O Si O O Si O Si O O O O Si O O Si O O Si Si O O Si Si O Si Si O O O O Hf O O O O O O O O O Hf Hf O Hf Hf O O Hf O Hf O O O Hf O Hf Hf O O O O O O Hf Hf O O O Hf Hf O O Hf O Hf O O Hf O O O Hf O O O O Hf Hf O Hf O O O Hf O O O O Hf Hf O C Ti O O O Ti O O C O Ti O O O Ti O O O Ti Ti O O O", "tags": "100010011000011001001011001001101010111110011001111100111000010011110011221211122212221211122112112121212221221112121211222212211112221121112121111111111111111111111111", "positions_angstrom": [[6.697, 9.927, 9.244], [10.329, 9.98, 5.38], [3.38, 1.358, 6.084], [6.757, 5.049, 8.277], [0.814, 9.638, 9.939], [6.169, 8.656, 5.58], [4.841, 9.188, 7.763], [0.511, 10.148, 11.47], [4.797, 6.198, 9.611], [3.032, 5.545, 5.155], [8.821, 7.913, 5.456], [7.364, 7.682, 6.124], [7.902, 3.769, 6.308], [7.007, 7.558, 10.273], [3.021, 2.454, 10.508], [0.332, 0.782, 6.199], [10.494, 8.426, 7.489], [3.948, 2.165, 9.191], [10.331, 9.633, 8.578], [9.469, 2.91, 8.305], [9.366, 4.832, 10.613], [4.723, 3.605, 8.905], [4.64, 8.712, 10.383], [4.674, 0.797, 9.7], [10.488, 4.592, 6.6], [1.016, 7.548, 5.19], [10.141, 3.733, 9.654], [3.54, 8.05, 5.818], [9.413, 3.357, 6.744], [5.426, 7.313, 10.615], [8.494, 2.996, 12.121], [0.295, 0.471, 7.802], [0.161, 2.66, 10.752], [10.304, 8.426, 5.858], [5.393, 6.549, 12.12], [1.853, 0.997, 5.763], [9.9, 8.69, 14.043], [6.092, 8.382, 14.15], [2.738, 1.968, 12.077], [7.78, 5.487, 12.668], [9.765, 1.99, 11.973], [9.912, 2.078, 5.876], [6.963, 6.157, 5.82], [6.342, 4.462, 10.765], [0.884, 4.593, 9.063], [3.625, 4.202, 5.922], [1.872, 6.428, 7.321], [0.077, 9.024, 12.584], [7.568, 8.587, 9.136], [1.778, 0.614, 11.953], [5.628, 4.814, 9.384], [10.346, 1.888, 13.474], [3.558, 1.579, 7.69], [3.666, 2.724, 5.232], [6.934, 0.975, 13.018], [5.101, 9.827, 9.247], [4.05, 1.824, 13.055], [4.324, 0.111, 5.616], [2.386, 6.914, 5.837], [5.187, 4.408, 6.289], [7.48, 7.823, 7.723], [7.062, 9.078, 15.246], [4.714, 9.126, 6.161], [2.556, 3.998, 7.145], [8.526, 9.443, 14.551], [9.041, 4.566, 12.222], [6.279, 5.086, 12.242], [9.6, 0.5, 11.418], [6.7, 4.818, 6.666], [1.29, 4.928, 7.557], [9.524, 7.119, 14.198], [8.996, 9.23, 9.344], [6.362, 5.721, 23.78], [1.111, 8.475, 22.02], [0.812, 3.25, 14.506], [1.103, 5.747, 21.828], [2.614, 3.728, 15.753], [2.174, 3.253, 12.997], [9.936, 4.768, 19.962], [4.615, 8.477, 22.008], [4.614, 0.502, 21.823], [6.362, 0.471, 23.776], [1.447, 6.286, 15.231], [2.859, 5.722, 23.774], [9.864, 9.595, 22.317], [8.11, 1.758, 23.413], [2.847, 4.4, 20.175], [8.11, 7.007, 23.41], [1.048, 0.834, 19.629], [9.819, 9.95, 20.155], [8.155, 4.913, 18.154], [4.611, 1.76, 23.407], [4.61, 3.226, 22.018], [6.486, 1.729, 16.722], [3.176, 6.92, 19.599], [9.861, 8.16, 23.845], [5.716, 1.46, 18.522], [8.24, 0.722, 19.643], [6.359, 8.162, 23.832], [4.638, 5.435, 19.669], [4.611, 7.012, 23.402], [7.064, 8.12, 16.566], [6.359, 2.912, 23.841], [6.385, 4.508, 20.222], [1.107, 3.223, 22.017], [9.858, 5.718, 23.78], [8.117, 8.472, 22.02], [6.598, 8.533, 18.433], [9.856, 4.342, 22.31], [9.858, 2.91, 23.838], [6.065, 6.758, 19.165], [0.792, 7.631, 19.427], [9.905, 8.579, 18.315], [2.858, 4.343, 22.31], [9.77, 1.996, 19.839], [2.865, 8.162, 23.831], [2.732, 3.138, 17.958], [9.865, 0.47, 23.789], [9.671, 3.493, 18.146], [8.244, 9.896, 18.148], [2.859, 2.911, 23.837], [2.864, 9.594, 22.306], [8.117, 0.496, 21.832], [4.612, 5.747, 21.824], [4.182, 7.421, 15.844], [1.11, 1.758, 23.409], [2.866, 0.47, 23.774], [6.488, 0.004, 15.85], [5.24, 2.789, 15.6], [6.447, 9.937, 20.144], [3.07, 5.715, 16.3], [6.361, 4.343, 22.312], [8.108, 3.219, 22.017], [1.108, 7.009, 23.409], [1.604, 1.358, 15.351], [3.011, 10.16, 15.647], [8.109, 5.746, 21.828], [1.27, 5.74, 19.712], [4.51, 9.176, 18.487], [8.368, 7.54, 19.266], [1.107, 0.5, 21.828], [9.913, 7.106, 16.952], [6.368, 9.595, 22.306], [4.518, 0.346, 19.67], [5.622, 4.01, 13.192], [2.574, 0.845, 15.958], [4.222, 3.37, 14.21], [2.274, 7.742, 17.146], [4.183, 4.7, 17.83], [10.187, 4.612, 13.373], [7.824, 5.757, 19.628], [3.118, 8.123, 13.672], [8.203, 2.14, 17.804], [7.373, 1.598, 13.87], [10.098, 4.134, 16.103], [2.324, 8.478, 15.316], [1.066, 9.896, 18.218], [2.718, 9.824, 20.212], [4.075, 5.389, 14.508], [2.597, 8.464, 18.767], [2.989, 1.746, 19.5], [0.906, 2.336, 18.088], [0.614, 9.02, 15.095], [10.18, 6.057, 15.533], [4.621, 7.247, 14.106], [7.791, 2.191, 14.797], [3.234, 1.406, 16.905], [1.542, 4.91, 17.908]]}, "structure_after_r2SCAN": {"cell_angstrom": [10.5, 10.5, 29.0], "elements": "O O Si O O O O Si O O O Si O O O Si O Si Si O O O O O O O Si O Si Si O O O Si O O Si O Si O Si O O O O Si O O Si O Si O O O O Si O O Si O O Si Si O O Si Si O Si Si O O O O Hf O O O O O O O O O Hf Hf O Hf Hf O O Hf O Hf O O O Hf O Hf Hf O O O O O O Hf Hf O O O Hf Hf O O Hf O Hf O O Hf O O O Hf O O O O Hf Hf O Hf O O O Hf O O O O Hf Hf O C Ti O O O Ti O O C O Ti O O O Ti O O O Ti Ti O O O", "tags": "100010011000011001001011001001101010111110011001111100111000010011110011221211122212221211122112112121212221221112121211222212211112221121112121111111111111111111111111", "positions_angstrom": [[6.719, 9.934, 9.225], [10.329, 9.98, 5.38], [3.38, 1.358, 6.084], [6.757, 5.049, 8.277], [0.856, 9.611, 9.875], [6.169, 8.656, 5.58], [4.841, 9.188, 7.763], [0.437, 10.164, 11.345], [4.776, 6.239, 9.485], [3.032, 5.545, 5.155], [8.821, 7.913, 5.456], [7.364, 7.682, 6.124], [7.902, 3.769, 6.308], [6.982, 7.556, 10.257], [2.921, 2.427, 10.385], [0.332, 0.782, 6.199], [10.494, 8.426, 7.489], [3.952, 2.171, 9.16], [10.331, 9.633, 8.578], [9.469, 2.91, 8.305], [9.258, 4.885, 10.476], [4.723, 3.605, 8.905], [4.632, 8.741, 10.35], [4.721, 0.836, 9.688], [10.488, 4.592, 6.6], [1.016, 7.548, 5.19], [10.11, 3.779, 9.606], [3.54, 8.05, 5.818], [9.413, 3.357, 6.744], [5.392, 7.329, 10.522], [8.36, 2.998, 11.878], [0.295, 0.471, 7.802], [0.128, 2.736, 10.724], [10.304, 8.426, 5.858], [5.27, 6.516, 11.984], [1.853, 0.997, 5.763], [9.616, 8.732, 13.78], [5.755, 8.482, 13.687], [2.609, 1.964, 11.937], [7.646, 5.45, 12.609], [9.636, 1.995, 11.804], [9.912, 2.078, 5.876], [6.963, 6.157, 5.82], [6.279, 4.467, 10.712], [0.878, 4.621, 9.062], [3.625, 4.202, 5.922], [1.872, 6.428, 7.321], [-0.072, 9.041, 12.4], [7.574, 8.582, 9.132], [1.669, 0.616, 11.88], [5.594, 4.841, 9.333], [10.122, 1.854, 13.322], [3.558, 1.579, 7.69], [3.666, 2.724, 5.232], [6.649, 0.992, 12.52], [5.12, 9.857, 9.23], [3.908, 1.831, 12.921], [4.324, 0.111, 5.616], [2.386, 6.914, 5.837], [5.187, 4.408, 6.289], [7.48, 7.823, 7.723], [6.741, 9.129, 14.788], [4.714, 9.126, 6.161], [2.556, 3.998, 7.145], [8.214, 9.501, 14.128], [8.887, 4.57, 12.051], [6.149, 5.08, 12.176], [9.543, 0.53, 11.175], [6.7, 4.818, 6.666], [1.29, 4.928, 7.557], [9.243, 7.164, 13.856], [9.014, 9.184, 9.356], [6.134, 5.779, 23.275], [0.884, 8.533, 21.514], [0.628, 3.222, 14.303], [0.876, 5.806, 21.323], [2.412, 3.746, 15.441], [2.025, 3.257, 12.808], [9.719, 4.829, 19.493], [4.388, 8.535, 21.503], [4.386, 0.56, 21.318], [6.134, 0.529, 23.27], [1.191, 6.334, 14.805], [2.632, 5.781, 23.269], [9.637, 9.653, 21.812], [7.882, 1.816, 22.908], [2.623, 4.46, 19.668], [7.883, 7.065, 22.905], [0.817, 0.899, 19.167], [9.588, 9.996, 19.638], [7.912, 4.954, 17.692], [4.384, 1.818, 22.901], [4.383, 3.284, 21.512], [6.283, 1.752, 16.303], [2.937, 7.0, 19.142], [9.634, 8.218, 23.34], [5.604, 1.496, 18.148], [7.986, 0.759, 19.132], [6.132, 8.221, 23.327], [4.423, 5.535, 19.194], [4.384, 7.07, 22.896], [6.797, 8.123, 16.064], [6.132, 2.97, 23.336], [6.148, 4.58, 19.728], [0.88, 3.281, 21.512], [9.631, 5.776, 23.275], [7.89, 8.53, 21.514], [6.377, 8.592, 17.924], [9.629, 4.4, 21.805], [9.63, 2.968, 23.332], [5.845, 6.837, 18.683], [0.556, 7.725, 18.955], [9.705, 8.652, 17.782], [2.63, 4.401, 21.805], [9.52, 2.036, 19.387], [2.637, 8.22, 23.326], [2.557, 3.218, 17.601], [9.637, 0.528, 23.284], [9.427, 3.533, 17.757], [8.023, 9.949, 17.612], [2.631, 2.97, 23.332], [2.637, 9.653, 21.801], [7.889, 0.554, 21.327], [4.385, 5.805, 21.319], [3.923, 7.504, 15.465], [0.882, 1.817, 22.904], [2.638, 0.529, 23.269], [6.156, 0.029, 15.422], [4.959, 2.883, 15.432], [6.231, 9.95, 19.652], [2.801, 5.8, 15.926], [6.134, 4.402, 21.806], [7.88, 3.277, 21.512], [0.881, 7.067, 22.904], [1.367, 1.364, 15.125], [2.784, 10.178, 15.274], [7.881, 5.804, 21.323], [1.037, 5.84, 19.226], [4.277, 9.23, 18.004], [8.142, 7.614, 18.744], [0.879, 0.558, 21.323], [9.682, 7.049, 16.564], [6.14, 9.653, 21.801], [4.301, 0.397, 19.181], [5.477, 4.001, 13.095], [2.366, 0.839, 15.673], [3.971, 3.42, 13.996], [1.99, 7.776, 16.71], [3.984, 4.797, 17.382], [10.036, 4.625, 13.191], [7.59, 5.844, 19.138], [2.772, 8.164, 13.294], [8.007, 2.166, 17.339], [7.033, 1.618, 13.398], [9.895, 4.129, 15.779], [1.998, 8.534, 14.927], [0.862, 9.985, 17.736], [2.488, 9.881, 19.723], [3.771, 5.449, 14.134], [2.372, 8.546, 18.309], [2.79, 1.807, 19.115], [0.723, 2.458, 17.714], [0.24, 9.07, 14.933], [9.937, 6.038, 15.119], [4.3, 7.314, 13.73], [7.43, 2.209, 14.34], [3.04, 1.373, 16.621], [1.365, 5.026, 17.451]]}, "run_times": ["melt and quench of 2 cells with the learned potential PET-MAD, 64 runs (168 atoms): 2,254 to 6,858 s each on 4 vCPUs (AMD EPYC, Intel Xeon).", "r²SCAN relaxation, 124 runs (168 atoms): 97 to 1,110 s each on 16 vCPUs (AMD EPYC, Intel Xeon).", "HSE06 single point, 4 runs (168 atoms): 434 to 783 s each on 16 vCPUs (AMD EPYC, Intel Xeon)."]}